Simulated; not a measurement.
{"stack_from_the_bottom_up": "Ru(0001) | Si-terminated CoSi2(111), in a second orientation", "subject": "The electrical resistance and the adhesion of a clean, sharp join of two conductors, as at the floor of a via in a chip's wiring.", "series": ["Sharp joins of CoSi2 and Ru (what changes is their faces or their orientation, and with those the strains of the match)"], "method": {"structure": "Plane-wave PAW r²SCAN in our DFT code, at 0 K, with a smooth cutoff centred on 510 eV and no spin–orbit coupling. The slab has 188 atoms and 106 Å², with vacuum beyond it and a dipole correction. Its crystals share one plane lattice, at which each bulk was relaxed along the normal. Each lead's outer planes keep that bulk's spacing, and the upper ones move as one block. The rest was relaxed with 8 k-points in the plane and 0.2 eV of Gaussian smearing, without spin.", "search": "The learned potentials PET-MAD-XS and PET-MAD proposed forms, in 360 relaxations and short anneals. Those varied each crystal's translation and twin, and the number of each lead's atoms at its face (by whole formula units), which come from or go to its bulk. 2 of 2 independent searches ended within 0.01 J/m² of PET-MAD's lowest. r²SCAN relaxed 8 forms, and the lowest that kept both leads' crystals whole is given. The faces, their terminations and orientation, and the repeat were chosen, and not searched. The interfaces were kept sharp, so mixing and reaction weren't tried.", "resistance": "Landauer transmission at zero bias between two semi-infinite perfect crystals, from plane-wave PAW DFT in our DFT code, in r²SCAN, PBEsol and LAK (the meta-GGA of Lebeda, Aschebrock and Kümmel), all on one structure. The junction's potential comes from a slab of 340 atoms, with about 15 Å or more of each crystal, k-points that span 38 Å or more, a Gaussian smearing of 0.1 eV and no search for lower electronic states. Each crystal's potential comes from a bulk run of its own. The plane waves fade out smoothly around 510 eV in r²SCAN, 390 eV in PBEsol and 570 eV in LAK. The conductance per area, G, is averaged over the electrons' energies at 300 K, with the atoms at rest, and is summed over 52 inequivalent k-points in r²SCAN, on a fixed mesh of 10×10. With G₁ and G₂ the perfect crystals' ballistic conductances, the specific resistance is 1/G − (1/G₁ + 1/G₂)/2, a formula that takes the arriving electrons' directions to be randomised. 1 fΩ m² is 10⁻¹⁵ Ω m².", "adhesion": "The work of adhesion parts two materials. A bare lead is left with a perfect, pure face, for which any atoms come from or go to its bulk. Each half keeps the stack's plane lattice, and was shaken and relaxed by r²SCAN, with no search for reconstructions. The energies are single points with 16 k-points and 0.15 eV of smearing, extrapolated to none, each with a search for lower electronic states, which tries other magnetic orders in r²SCAN only. PBEsol and RPBE use r²SCAN's structures, scaled evenly to their own mean volume of the two leads."}, "checks_and_errors": {"resistance": "This method missed its lab check. On sharp joins of 27 pairs of elemental metals, the main method differed from the resistances measured in cold, mostly sputtered multilayers by a factor of 1.8 on average, with 16 too high, and several off by over threefold. A magnet counted by a quarter of the sum of its two spins' resistances. Without the 4 pairs that mix most in those samples the mean factor was 1.6. Where two pairs' measurements differ by over 75%, it ordered them rightly 83% of the time. Through a layer of h-BN it was many orders of magnitude under the one measurement, whose transferred sheet may not have been in clean contact. We found no usable measurement for a conducting liner, a residue or a compound's join. As a second code, SIESTA with TBtrans repeated 88 of our smaller junctions in PBEsol, on the same structures and by the same formula. Of those, 53 had a liner or residue, and 81 were drawn at random. It gave no result on 2 more. It hadn't finished 2 more. Our DFT code's whole resistance differed from SIESTA's by a median 1.9%, and by at most 17%.", "adhesion": "Works of adhesion missed our lab check, on 12 similar pairs, nearly all with Cu. Clean cells at 0 K differed from the measurements, most of which were made hot, by 99% of their size on average (10 too high).", "our_tests_of_these_stacks": "In 12 stacks, longer leads with refined k-points moved the resistance by under 4%, but by 9% through graphene. In eight, denser k-points moved the work by under 1%. Relaxing 4 Å more of each lead moved the work by up to 3%, and the resistance by up to 4% in six joins and by 5, 9 and 21% through three crystalline films. In 12 joins drawn at random, a search of twice the effort from another seed found a form over 0.01 J/m² lower once, by 0.02 J/m². Another orientation can change both values far more. ", "limits": "A real join is often rough, mixed or contaminated. A small repeat has no widely spaced misfit dislocations, and fixes the crystals' orientation and strain."}, "layers_in_r²SCAN": {"lower Ru": {"crystal": "hcp", "surface_cells": 16, "principal_strains_in_the_plane_percent": [2.1, 2.1], "strain_along_the_normal_percent": -1.1}, "upper CoSi2": {"crystal": "fluorite", "surface_cells": 9, "principal_strains_in_the_plane_percent": [-2.0, -2.0], "strain_along_the_normal_percent": 1.7, "least_angle_between_its_closest_rows_and_those_of_the_crystal_below_deg": 0}, "atoms_added_to_the_lower_and_the_upper_lead's_perfect_face": [0, 0]}, "resistance": {"by_method": {"r²SCAN": {"specific_resistance_fOhm_m2": 1.51, "conductance_per_fOhm_m2": 0.4152, "perfect_crystal's_ballistic_conductance_per_fOhm_m2": {"lower Ru": 1.67, "upper CoSi2": 0.838}, "percent_of_channels_reflected": {"lower Ru": 75.1, "upper CoSi2": 50.5}, "percent_that_must_reflect_for_want_of_a_channel_at_the_same_wavevector_of_this_cell": {"lower Ru": 49.0, "upper CoSi2": 0.0}, "change_in_the_resistance_on_every_other_k_point_percent": 2.5}, "PBEsol": {"specific_resistance_fOhm_m2": 1.47, "conductance_per_fOhm_m2": 0.4224, "perfect_crystal's_ballistic_conductance_per_fOhm_m2": {"lower Ru": 1.66, "upper CoSi2": 0.843}, "percent_of_channels_reflected": {"lower Ru": 74.5, "upper CoSi2": 49.9}, "percent_that_must_reflect_for_want_of_a_channel_at_the_same_wavevector_of_this_cell": {"lower Ru": 49.0, "upper CoSi2": 0.0}, "change_in_the_resistance_on_every_other_k_point_percent": 2.7}, "LAK": {"specific_resistance_fOhm_m2": 1.55, "conductance_per_fOhm_m2": 0.4084, "perfect_crystal's_ballistic_conductance_per_fOhm_m2": {"lower Ru": 1.67, "upper CoSi2": 0.836}, "percent_of_channels_reflected": {"lower Ru": 75.5, "upper CoSi2": 51.1}, "percent_that_must_reflect_for_want_of_a_channel_at_the_same_wavevector_of_this_cell": {"lower Ru": 50.0, "upper CoSi2": 0.0}, "change_in_the_resistance_on_every_other_k_point_percent": 2.0}}, "range_across_methods_as_percent_of_their_mean": 5.1, "what_it_adds_to_a_via_of_10_by_10_nm_in_r²SCAN_ohm": 15.1, "specific_resistance_if_the_join_scattered_every_electron_at_random_from_r²SCAN's_leads_fOhm_m2": 0.897}, "adhesion": {"lower Ru | upper CoSi2": {"work_of_adhesion_J_m2": {"r²SCAN": 3.92, "PBEsol": 4.15, "RPBE": 3.26}, "work_functions_of_the_parted_faces_in_r²SCAN_eV": {"lower half": 4.86, "upper half": 5.17}}}, "other_low_forms": [{"r²SCAN_energy_over_the_given_form_J_m2": 0.018, "r²SCAN_specific_resistance_fOhm_m2": 1.46}], "with_copper_for_comparison": {"Cu(111) | Ru(0001)": {"specific_resistance_fOhm_m2": {"r²SCAN": 1.05, "PBEsol": 1.06, "LAK": 1.04}, "work_of_adhesion_J_m2": {"r²SCAN": 3.33, "PBEsol": 3.56, "RPBE": 2.57}}, "Cu(111) | Si-terminated CoSi2(111)": {"specific_resistance_fOhm_m2": {"r²SCAN": 1.72, "PBEsol": 1.65, "LAK": 1.78}, "work_of_adhesion_J_m2": {"r²SCAN": 2.65, "PBEsol": 2.8, "RPBE": 1.95}}}, "bonds_and_charges_in_r²SCAN": {"lower Ru | upper CoSi2": {"spacing_of_the_two_first_layers_A": 1.92, "their_ranges_of_heights_A": [0.42, 0.17], "pairs_of_the_two_materials": {"Ru-Si": {"shortest_A": 2.27, "within_3.07_A": {"per_nm2": 28.4, "mean_A": 2.6}}, "Ru-Co": {"shortest_A": 2.73, "within_3.3_A": {"per_nm2": 17.0, "mean_A": 2.88}}}, "atoms_at_the_interface": {"lower Ru": {"Ru": {"atoms": 16, "mean_bader_charge_e": -0.17}}, "upper CoSi2": {"Si": {"atoms": 9, "mean_bader_charge_e": 0.75}}}}, "the leads' deeper relaxed planes": {"lower Ru": {"Ru": {"atoms": 32, "mean_bader_charge_e": 0.01}}, "upper CoSi2": {"Si": {"atoms": 27, "mean_bader_charge_e": 0.6}, "Co": {"atoms": 9, "mean_bader_charge_e": -1.23}}}, "net_bader_charge_e_per_nm2": {"lower Ru": -2.4, "upper CoSi2": 2.4}}, "structure": {"about": "The relaxed slab. Its first 32 atoms and its next 54 are perfect crystal, which the lower and the upper lead continue.", "cell_A": [[11.0467, 0.0, 0.0], [-5.5233, 9.5667, 0.0], [0.0, 0.0, 35.0]], "atoms_A": [["Ru", 0.0, 0.0, 8.607], ["Ru", -1.381, 2.392, 8.607], ["Ru", -2.762, 4.783, 8.607], ["Ru", -4.142, 7.175, 8.607], ["Ru", 2.762, 0.0, 8.607], ["Ru", 1.381, 2.392, 8.607], ["Ru", 0.0, 4.783, 8.607], ["Ru", -1.381, 7.175, 8.607], ["Ru", 5.523, 0.0, 8.607], ["Ru", 4.142, 2.392, 8.607], ["Ru", 2.762, 4.783, 8.607], ["Ru", 1.381, 7.175, 8.607], ["Ru", 8.285, 0.0, 8.607], ["Ru", 6.904, 2.392, 8.607], ["Ru", 5.523, 4.783, 8.607], ["Ru", 4.142, 7.175, 8.607], ["Ru", -4.142, 8.769, 6.5], ["Ru", 0.0, 1.594, 6.5], ["Ru", -1.381, 3.986, 6.5], ["Ru", -2.762, 6.378, 6.5], ["Ru", -1.381, 8.769, 6.5], ["Ru", 2.762, 1.594, 6.5], ["Ru", 1.381, 3.986, 6.5], ["Ru", 0.0, 6.378, 6.5], ["Ru", 1.381, 8.769, 6.5], ["Ru", 5.523, 1.594, 6.5], ["Ru", 4.142, 3.986, 6.5], ["Ru", 2.762, 6.378, 6.5], ["Ru", 4.142, 8.769, 6.5], ["Ru", 8.285, 1.594, 6.5], ["Ru", 6.904, 3.986, 6.5], ["Ru", 5.523, 6.378, 6.5], ["Si", 6.907, 2.388, 23.025], ["Si", -0.458, 2.388, 23.025], ["Si", 3.224, 2.388, 23.025], ["Si", -0.458, 8.766, 23.025], ["Si", 3.224, 8.766, 23.025], ["Si", -4.14, 8.766, 23.025], ["Si", -2.299, 5.577, 23.025], ["Si", 1.383, 5.577, 23.025], ["Si", 5.066, 5.577, 23.025], ["Co", 6.907, 4.514, 23.84], ["Co", -0.458, 4.514, 23.84], ["Co", 3.224, 4.514, 23.84], ["Co", 5.066, 1.325, 23.84], ["Co", 8.748, 1.325, 23.84], ["Co", 1.383, 1.325, 23.84], ["Co", -2.299, 7.703, 23.84], ["Co", 1.383, 7.703, 23.84], ["Co", 5.066, 7.703, 23.84], ["Si", 8.748, 3.451, 24.656], ["Si", 1.383, 3.451, 24.656], ["Si", 5.066, 3.451, 24.656], ["Si", 6.907, 0.262, 24.656], ["Si", 10.589, 0.262, 24.656], ["Si", 3.224, 0.262, 24.656], ["Si", -0.458, 6.64, 24.656], ["Si", 3.224, 6.64, 24.656], ["Si", 6.907, 6.64, 24.656], ["Si", 5.066, 1.325, 26.147], ["Si", 8.748, 1.325, 26.147], ["Si", 1.383, 1.325, 26.147], ["Si", -2.299, 7.703, 26.147], ["Si", 1.383, 7.703, 26.147], ["Si", 5.066, 7.703, 26.147], ["Si", 6.907, 4.514, 26.147], ["Si", -0.458, 4.514, 26.147], ["Si", 3.224, 4.514, 26.147], ["Co", 5.066, 3.451, 26.962], ["Co", 8.748, 3.451, 26.962], ["Co", 1.383, 3.451, 26.962], ["Co", 3.224, 0.262, 26.962], ["Co", 6.907, 0.262, 26.962], ["Co", 10.589, 0.262, 26.962], ["Co", 6.907, 6.64, 26.962], ["Co", -0.458, 6.64, 26.962], ["Co", 3.224, 6.64, 26.962], ["Si", 6.907, 2.388, 27.778], ["Si", -0.458, 2.388, 27.778], ["Si", 3.224, 2.388, 27.778], ["Si", -0.458, 8.766, 27.778], ["Si", 3.224, 8.766, 27.778], ["Si", -4.14, 8.766, 27.778], ["Si", -2.299, 5.577, 27.778], ["Si", 1.383, 5.577, 27.778], ["Si", 5.066, 5.577, 27.778], ["Ru", -4.145, 8.768, 15.176], ["Ru", -0.097, 1.544, 14.885], ["Ru", -1.46, 3.941, 14.852], ["Ru", -2.856, 6.319, 14.885], ["Ru", -1.378, 8.878, 14.886], ["Ru", 2.857, 1.543, 14.886], ["Ru", 1.382, 3.931, 15.069], ["Ru", -0.049, 6.406, 15.07], ["Ru", 1.379, 8.858, 14.853], ["Ru", 5.555, 1.617, 14.761], ["Ru", 4.217, 3.942, 14.849], ["Ru", 2.809, 6.404, 15.07], ["Ru", 4.136, 8.88, 14.885], ["Ru", 8.252, 1.613, 14.761], ["Ru", 6.901, 3.948, 14.76], ["Ru", 5.615, 6.318, 14.884], ["Ru", -5.498, 9.552, 12.863], ["Ru", -1.378, 2.403, 12.774], ["Ru", -2.752, 4.782, 12.775], ["Ru", -4.144, 7.206, 12.862], ["Ru", -2.789, 9.552, 12.862], ["Ru", 1.379, 2.399, 12.88], ["Ru", 0.019, 4.796, 12.89], ["Ru", -1.375, 7.171, 12.881], ["Ru", 5.53, -0.008, 12.775], ["Ru", 4.137, 2.402, 12.774], ["Ru", 2.738, 4.797, 12.889], ["Ru", 1.379, 7.151, 12.89], ["Ru", 8.275, -0.009, 12.776], ["Ru", 6.904, 2.392, 12.658], ["Ru", 5.51, 4.782, 12.773], ["Ru", 4.135, 7.172, 12.881], ["Ru", -4.144, 8.769, 10.714], ["Ru", 0.014, 1.587, 10.716], ["Ru", -1.354, 4.003, 10.71], ["Ru", -2.762, 6.395, 10.716], ["Ru", -1.397, 8.759, 10.716], ["Ru", 2.745, 1.586, 10.716], ["Ru", 1.38, 3.991, 10.743], ["Ru", 0.002, 6.376, 10.743], ["Ru", 1.379, 8.736, 10.71], ["Ru", 5.502, 1.583, 10.68], ["Ru", 4.112, 4.003, 10.709], ["Ru", 2.755, 6.376, 10.743], ["Ru", 4.155, 8.76, 10.716], ["Ru", 8.304, 1.582, 10.681], ["Ru", 6.903, 4.01, 10.68], ["Ru", 5.521, 6.396, 10.715], ["Si", -0.333, 4.588, 16.818], ["Si", 3.096, 4.588, 16.819], ["Si", 6.908, 4.678, 16.912], ["Si", 8.883, 1.246, 16.913], ["Si", 1.379, 1.581, 16.75], ["Si", 4.924, 1.241, 16.911], ["Si", 1.381, 7.559, 16.819], ["Si", 4.835, 7.575, 16.747], ["Si", -2.082, 7.577, 16.748], ["Co", -0.416, 6.615, 17.771], ["Co", 3.174, 6.613, 17.774], ["Co", 6.901, 6.818, 17.309], ["Co", 8.722, 3.439, 17.469], ["Co", 1.38, 3.505, 17.771], ["Co", 5.09, 3.436, 17.456], ["Co", 6.904, 0.291, 17.467], ["Co", 10.737, 0.174, 17.309], ["Co", 3.07, 0.176, 17.31], ["Si", 1.377, 5.577, 18.59], ["Si", 5.082, 5.584, 18.39], ["Si", -2.321, 5.587, 18.394], ["Si", -0.464, 2.367, 18.393], ["Si", 3.226, 2.369, 18.391], ["Si", 6.905, 2.389, 18.419], ["Si", 3.238, 8.779, 18.394], ["Si", -4.143, 8.767, 18.464], ["Si", -0.478, 8.78, 18.394], ["Si", 8.737, 3.447, 19.85], ["Si", 1.38, 3.45, 20.012], ["Si", 5.072, 3.447, 19.846], ["Si", 6.904, 0.273, 19.851], ["Si", 10.605, 0.252, 19.82], ["Si", 3.203, 0.253, 19.819], ["Si", -0.463, 6.643, 20.012], ["Si", 3.222, 6.642, 20.014], ["Si", 6.904, 6.663, 19.819], ["Co", -2.348, 5.569, 20.676], ["Co", 1.379, 5.578, 20.815], ["Co", 5.108, 5.568, 20.673], ["Co", 6.903, 2.39, 20.681], ["Co", -0.492, 2.353, 20.675], ["Co", 3.252, 2.355, 20.673], ["Co", -0.476, 8.811, 20.676], ["Co", 3.237, 8.811, 20.676], ["Co", -4.143, 8.767, 20.692], ["Si", -0.504, 4.491, 21.533], ["Si", 3.263, 4.491, 21.532], ["Si", 6.903, 4.49, 21.559], ["Si", 8.722, 1.339, 21.558], ["Si", 1.38, 1.322, 21.543], ["Si", 5.083, 1.339, 21.558], ["Si", 1.38, 7.753, 21.533], ["Si", 5.067, 7.705, 21.543], ["Si", -2.306, 7.707, 21.544]]}, "run_times": ["r²SCAN relaxation of a bulk crystal, in our DFT code, 2 runs (2 to 3 atoms): 5 to 8 s each on 8 vCPUs (AMD EPYC).", "r²SCAN relaxation of the bulk crystals on their common plane lattice, in our DFT code (3 atoms): 62 s on 16 vCPUs (Intel Xeon).", "search for the stack's forms with the learned potentials PET-MAD-XS and PET-MAD, 2 runs (188 atoms): 912 to 987 s each on 16 vCPUs (AMD EPYC).", "r²SCAN relaxation of the stack, in our DFT code, 8 runs (186 to 191 atoms): 233 to 6,111 s each on 32 vCPUs (AMD EPYC, Intel Xeon).", "r²SCAN single point of a strained bulk crystal, in our DFT code, 2 runs (2 to 3 atoms): 35 to 170 s each on 16 vCPUs (Intel Xeon).", "r²SCAN single point, in our DFT code (188 atoms): 170 s on one H100.", "r²SCAN single point, in our DFT code, 2 runs (108 to 188 atoms): 617 to 10,555 s each on 32 vCPUs (Intel Xeon).", "r²SCAN relaxation of one of the parted halves, in our DFT code (80 atoms): 174 s on 16 vCPUs (Intel Xeon).", "r²SCAN single point, in our DFT code (80 atoms): 3,194 s on 16 vCPUs (AMD EPYC).", "PBEsol relaxation of a bulk crystal, in our DFT code, 2 runs (2 to 3 atoms): 8 to 10 s each on 8 vCPUs (AMD EPYC).", "PBEsol single point, in our DFT code (80 atoms): 610 s on 16 vCPUs (Intel Xeon).", "RPBE relaxation of a bulk crystal, in our DFT code, 2 runs (2 to 3 atoms): 10 to 11 s each on 8 vCPUs (AMD EPYC).", "RPBE single point, in our DFT code (80 atoms): 1,030 s on 16 vCPUs (AMD EPYC).", "r²SCAN relaxation of one of the parted halves, in our DFT code (108 atoms): 13 s on one H100.", "PBEsol single point, in our DFT code (108 atoms): 23 s on one H100.", "RPBE single point, in our DFT code, 2 runs (108 to 188 atoms): 203 to 1,556 s each on 32 vCPUs (AMD EPYC, Intel Xeon).", "PBEsol single point, in our DFT code (188 atoms): 1,115 s on 32 vCPUs (AMD EPYC).", "r²SCAN transmission in our DFT code, 2 runs (340 atoms): 233 to 236 s each on one H100.", "PBEsol transmission in our DFT code (340 atoms): 170 s on one H100.", "LAK transmission in our DFT code (340 atoms): 271 s on one H100."]}